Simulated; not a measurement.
{"formula": "K2Se", "space_group": "Fm-3m", "property": "relaxed structure and formation energy", "method": {"name": "r²SCAN+rVV10", "program": "dft", "known_error": "On compounds with a large volume per atom in our tests, it missed measured formation enthalpies by 0.06 eV per atom and volumes by 1.7% on average. Its competing phases and elements may have used one too. Put on one zero, their energies agreed within 0.13 meV per atom in nine of ten, but about one magnetic run in fifty ended in another state."}, "notes": ["A learned potential took the relaxation's first steps, and DFT finished it. No distortion of lower symmetry was looked for, except any that an order of spins or orbitals brings, so the crystal may be unstable against one.", "The hull is built from a list of measured and predicted phases of these elements, in the same method. Most of those were relaxed by a learned potential and then loosely by DFT, which in a few left the potential's cell as it was.", "The formation energy is relative to bcc K and trigonal Se.", "The gap in r²SCAN+rVV10 is typically 20 to 30% too narrow, by our tests."], "structure": {"cell": {"a": 7.628}, "sites": [["K", "8c", 0.25, 0.25, 0.25], ["Se", "4a", 0, 0, 0]], "relaxed_in": "r²SCAN+rVV10", "before_relaxation": {"source": "a measured one from the Crystallography Open Database", "space_group": "Fm-3m", "cell": {"a": 7.676}, "sites": [["K", "8c", 0.25, 0.25, 0.25], ["Se", "4a", 0, 0, 0]]}}, "values": {"formation_energy_eV_per_atom": -1.292, "energy_above_hull_meV_per_atom": 0, "cohesive_energy_eV_per_atom": 2.81, "band_gap_eV": 2.49, "gap_is_direct": false, "least_direct_gap_eV": 2.64, "density_g_per_cm3": 2.35, "volume_Å3_per_atom": 36.99, "magnetic_order": "none", "dimensions_of_bonding": 3, "is_polar": false, "nearest_neighbours_Å": {"K–Se": 3.3}, "neighbours": {"K": "4 Se at 3.30 Å [KSe₄ tetrahedron]", "Se": "8 K at 3.30 Å [SeK₈ cube]"}, "shortest_distances_of_other_pairs_Å": {"K–K": 3.81}, "lowest_mixture_of_other_formulas": [{"formula": "K5Se3", "space_group": "I4/m", "share_of_atoms": 0.889, "formation_energy_eV_per_atom": -1.258, "structure_is_from": "the Materials Project"}, {"formula": "K", "share_of_atoms": 0.111}], "energy_above_that_mixture_meV_per_atom": -174}, "measured": ["Measured at an unlisted temperature: a = 7.676 Å (Zintl et al., Zeitschrift für Elektrochemie und angewandte physikalische Chemie 40, 588, 1934; COD 1011376). Cells that old were often given in kX units, and so may be 0.2% too short. The relaxed volume is 1.9% smaller.", "The measured enthalpy of formation is −1.36 eV per atom, at 298 K, taken here to be of the form with space group Fm-3m (quoted by Stevanović et al., Physical Review B, 2012).", "A measured enthalpy of formation is usually for about 298 K, and from the elements in their standard states. It includes zero-point motion and the heat that the compound and its elements take up from 0 K, which a calculated formation energy leaves out.", "Measured: cohesive energy 175 kcal/mol (298 K).", "Measured: cohesive energy 2.7 eV per atom (heats of formation).", "Measured: density 2.29 g/cm³ (cubic, 298 K).", "Measured: formation enthalpy -375 kJ/mol, or -1.3 eV/atom (cubic).", "Measured: formation enthalpy -394 kJ/mol (298 K, thermochemical tables).", "Measured: formation enthalpy -375 kJ/mol (cubic).", "Measured: volume 37.69 Å³/atom (diffraction)."], "notes_on_the_results": {"notes": ["Another structure of this formula, one built by analogy with a form of Cs₂Se, in space group Pnma, lies 4 meV per atom above the crystal, which counts as a tie, and its volume is about 9% smaller.", "The relaxed crystal is itself among the listed phases, one from the Materials Project, and the Materials Project or the COD lists a sample in its space group.", "No moments survive from a start with parallel spins.", "The band gap is indirect, from X to Γ. The least direct gap lies at Γ."]}, "run_times": {"relaxation_and_ground_state": ["r²SCAN+rVV10 single point (3 atoms, 5×5×5 k-mesh, spin-polarised): 6 s on 4 vCPUs (AMD EPYC).", "r²SCAN+rVV10 relaxation, 2 runs (3 atoms): 3 s (5×5×5 k-mesh, 4 steps) and 4 s (7×7×7 k-mesh, 2 steps) on 4 vCPUs (AMD EPYC).", "r²SCAN+rVV10 single point with band energies, 2 runs (3 atoms, 5×5×5 k-mesh): 3 s (bands at 30 k-points) and 4 s (bands at 12 k-points) on 4 vCPUs (AMD EPYC).", "Together these used 80 vCPU-seconds."]}}